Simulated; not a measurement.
{"material": "Zr₂Cu on GaN(000-1)", "family": "contacts to nitride semiconductors", "design": {"semiconductor": "GaN", "face": "(000-1)", "contact": "Zr2Cu"}, "name": "Zr₂Cu on GaN(000-1)", "semiconductor": "GaN", "semiconductor_face": "(000-1)", "contact": "Zr2Cu", "contact_structure": "relaxed from COD 1524981", "contact_space_group": "I4/mmm", "spin": "none, so any magnetic order is left out", "terminating_element": null, "segregated_element": null, "method": "Periodic cells of alternating semiconductor and contact, each with two interfaces and its own orientation of the contact, which takes the strain. The learned potential PET-MAD chose each cell's endings and arrangement. Our DFT code then relaxed all but the semiconductor's middle in r²SCAN (PAW, 480 eV). A barrier joins r²SCAN's Fermi level to the bulk's HSE06 band edges through the electrostatic potential in that middle, with spin–orbit coupling in the valence edge. It is the named face's, and the interface energy is the mean of that face's and the opposite one's. The interface energy is against the bulk semiconductor and the strained contact, whose strain energy is the learned potential's, at the chemical potentials given, which are in the middle of any range that is left free, and against the pure element for any added atoms. That with no reservoir has each cell at the potentials that favour it least, of those that the two crystals allow. A relaxation has settled once its forces are under 0.12 eV/Å and the next step promises under 0.03 eV, or once they are under 0.35 eV/Å and two steps have gained under 0.03 eV.", "check_against_measurements": {"summary": "This method failed its comparison with measurements on such contacts. Against published electron barriers of 13 contacts on GaN and AlN, it was 1.16 eV off (root mean square), though studies of n-type and p-type layers differ by more than that among themselves. Within one study, the difference between two contacts was 1.00 eV off, which is worse than the 0.42 eV of predicting none. AlGaN₂, BN, most compounds and interface energies are unchecked. That comparison came before the search was made to favour stoichiometric faces, and a rerun of most of its cases was still worse than predicting none. The calculated gaps of GaN and AlN are 3.15 and 5.61 eV, against a measured 3.43 (Liu et al., MRS Proceedings) and 6.02 (Physical Review B 82, 075208, 2010). So these values are this method's, and aren't known to be a real contact's.", "properties": {}}, "notes": ["on this polar face the barrier is rough, as the potential's slope in the semiconductor's middle is followed in a straight line to the face", "every interface is clean and at 0 K; the search lets the outer 3 to 4 Å of each crystal mix, which for a reactive metal can take up most or all of the contact, as that may be only 11 Å thick", "the search is short and can miss the lowest arrangement, and the barriers have no image lowering or band bending", "the k-mesh is shifted to leave out the zone's centre, so states at a band's very edge aren't sampled; a negative barrier means that the Fermi level lies in the band, and its size is rough", "VASP supplied the band edges' small steps from the k-mesh to the true extrema, and the spin–orbit shift", "in choosing the cells, any more or less N than a stoichiometric face has was priced at whichever end of the semiconductor's range of chemical potentials favours it least", "the search could add or remove outer atoms, so the element that meets the contact needn't be the one that usually ends this face"], "caution": "Some of these results are doubtful; see the notes after them.", "electron_barrier_eV": 0.32, "hole_barrier_eV": 2.83, "hse06_band_gap_eV": 3.15, "interface_energy_J_per_m2": -0.97, "interface_energy_with_no_reservoir_J_per_m2": -0.25, "values_are": "means over the cells", "cells_without_a_result": 0, "barrier_standard_error_eV": 0.27, "barrier_standard_error_is": "from the 0.27 eV by which such a contact's cells usually scatter", "chemical_potentials_against_the_elements_eV": {"Ga": -0.65, "N": -0.65, "Zr": -0.1, "Cu": -0.2}, "cells": [{"contact_face": "(101)", "contact_strains_percent": [-0.9, -5.1], "area_angstrom2": 70.4, "formula": "Cu16Ga64N72Zr43", "electron_barrier_eV": 0.32, "hole_barrier_eV": 2.83, "interface_energy_J_per_m2": -0.97, "rough_electron_barrier_at_the_opposite_face_eV": 0.98, "depth_of_the_deepest_atom_whose_bonding_differs_from_the_bulks_angstrom": 5.3, "k_mesh": [4, 2, 1], "largest_force_eV_per_angstrom": 0.085, "relaxation_settled": true, "thickest_mixed_layer_angstrom": 2.1, "contact_atoms": 59, "contact_atoms_over_3.6_angstrom_from_the_semiconductors": 30, "structure_from_the_learned_potential": {"lattice_angstrom": [[6.377, 0.0, 0.0], [0.0, 11.045, 0.0], [0.144, 2.634, 37.999]], "species": ["Zr", "Zr", "Zr", "Zr", "Cu", "Cu", "Cu", "Cu", "Zr", "Zr", "Zr", "Zr", "N", "N", "N", "Zr", "N", "Zr", "Zr", "Zr", "N", "N", "N", "N", "Zr", "Zr", "N", "N", "Ga", "Ga", "Ga", "N", "N", "N", "N", "N", "Ga", "Ga", "N", "Ga", "Ga", "Ga", "Ga", "Ga", "Ga", "Ga", "Ga", "Ga", "Ga", "Ga", "N", "N", "N", "N", "N", "N", "N", "N", "Ga", "Ga", "Ga", "Ga", "Ga", "Ga", "Ga", "Ga", "N", "N", "N", "N", "N", "N", "N", "N", "Ga", "Ga", "Ga", "Ga", "Ga", "Ga", "Ga", "Ga", "N", "N", "N", "N", "N", "N", "N", "N", "Ga", "Ga", "Ga", "Ga", "Ga", "Ga", "Ga", "Ga", "N", "N", "N", "N", "N", "N", "N", "N", "Ga", "Ga", "Ga", "Ga", "Ga", "Ga", "Ga", "Ga", "N", "N", "N", "N", "N", "N", "N", "N", "Ga", "Ga", "Ga", "Ga", "Ga", "Ga", "Ga", "Ga", "N", "N", "N", "N", "N", "N", "N", "N", "Ga", "Ga", "Ga", "Ga", "Ga", "Ga", "Ga", "Ga", "N", "N", "N", "N", "N", "Zr", "N", "Zr", "Zr", "Zr", "Zr", "Zr", "Zr", "N", "N", "Zr", "Zr", "Cu", "Cu", "Cu", "Cu", "Zr", "Zr", "Zr", "Zr", "Zr", "Zr", "Zr", "Zr", "Cu", "Cu", "Cu", "Cu", "Zr", "Zr", "Zr", "Zr", "Zr", "Zr", "Zr", "Zr", "Cu", "Cu", "Cu", "Cu", "Zr", "Zr", "Zr", "Zr"], "cartesian_positions_angstrom": [[3.12, 9.773, -14.999], [4.722, 4.247, -14.889], [1.53, 4.211, -14.946], [-0.082, 9.771, -14.947], [-0.012, 5.994, -13.654], [1.541, 0.804, -13.8], [4.688, 0.652, -13.788], [3.085, 6.076, -13.667], [-0.112, 2.827, -12.506], [3.181, 2.837, -12.64], [1.484, 8.223, -12.768], [4.78, 8.215, -12.528], [4.743, 1.428, -11.915], [-0.059, 6.86, -11.798], [1.495, 1.501, -11.78], [1.574, 5.576, -11.026], [3.161, 6.982, -11.761], [4.743, 5.312, -11.334], [-0.077, 10.942, -11.489], [3.133, 11.109, -11.315], [1.657, 9.587, -11.239], [0.021, 4.024, -10.353], [4.65, 9.462, -10.74], [3.071, 3.923, -10.74], [1.715, 2.616, -9.937], [2.828, 8.306, -9.978], [2.797, 0.81, -9.263], [-0.339, 0.391, -9.245], [5.673, 9.432, -8.984], [4.506, 1.337, -8.648], [3.136, 4.149, -7.71], [1.092, 8.82, -8.734], [2.4, 6.36, -9.162], [1.492, 3.109, -7.673], [4.334, 8.444, -7.791], [4.702, 2.946, -7.629], [1.109, 0.558, -7.926], [1.173, 7.104, -7.821], [-0.276, 5.82, -7.514], [-0.164, 4.05, -8.284], [4.208, 6.457, -7.885], [2.533, 9.426, -7.39], [-0.063, 5.535, -5.521], [1.6, 8.19, -5.468], [0.1, 0.038, -5.617], [1.56, 2.786, -5.573], [3.173, 5.538, -5.485], [4.772, 8.346, -5.518], [3.175, -0.022, -5.538], [4.787, 2.73, -5.579], [4.758, 6.498, -4.894], [6.386, 9.222, -4.94], [4.811, 0.895, -4.968], [6.343, 3.683, -4.936], [1.555, 6.361, -4.834], [3.201, 9.175, -4.807], [1.645, 0.976, -4.86], [3.191, 3.664, -4.934], [4.783, 6.443, -2.917], [6.377, 9.204, -2.917], [4.783, 0.92, -2.917], [6.377, 3.682, -2.917], [1.594, 6.443, -2.917], [3.188, 9.204, -2.917], [1.594, 0.92, -2.917], [3.188, 3.682, -2.917], [0.0, 5.522, -2.277], [1.594, 8.284, -2.277], [0.0, 0.0, -2.277], [1.594, 2.761, -2.277], [3.188, 5.522, -2.277], [4.783, 8.284, -2.277], [3.188, 0.0, -2.277], [4.783, 2.761, -2.277], [0.0, 5.522, -0.32], [1.594, 8.284, -0.32], [0.0, 0.0, -0.32], [1.594, 2.761, -0.32], [3.188, 5.522, -0.32], [4.783, 8.284, -0.32], [3.188, 0.0, -0.32], [4.783, 2.761, -0.32], [4.783, 6.443, 0.32], [6.377, 9.204, 0.32], [4.783, 0.92, 0.32], [6.377, 3.682, 0.32], [1.594, 6.443, 0.32], [3.188, 9.204, 0.32], [1.594, 0.92, 0.32], [3.188, 3.682, 0.32], [4.783, 6.443, 2.277], [6.377, 9.204, 2.277], [4.783, 0.92, 2.277], [6.377, 3.682, 2.277], [1.594, 6.443, 2.277], [3.188, 9.204, 2.277], [1.594, 0.92, 2.277], [3.188, 3.682, 2.277], [0.0, 5.522, 2.917], [1.594, 8.284, 2.917], [0.0, 0.0, 2.917], [1.594, 2.761, 2.917], [3.188, 5.522, 2.917], [4.783, 8.284, 2.917], [3.188, 0.0, 2.917], [4.783, 2.761, 2.917], [-0.003, 5.528, 4.857], [1.583, 8.28, 4.86], [0.007, -0.004, 4.85], [1.597, 2.764, 4.854], [3.197, 5.524, 4.857], [4.777, 8.281, 4.86], [3.188, 0.012, 4.86], [4.791, 2.776, 4.855], [4.784, 6.438, 5.552], [6.366, 9.203, 5.521], [4.8, 0.936, 5.482], [6.39, 3.694, 5.526], [1.598, 6.424, 5.52], [3.176, 9.205, 5.488], [1.585, 0.931, 5.517], [3.187, 3.687, 5.526], [4.838, 0.955, 7.399], [3.163, 9.211, 7.412], [0.033, 3.709, 7.451], [3.185, 3.69, 7.452], [1.6, 6.399, 7.445], [1.578, 0.932, 7.456], [6.334, 9.19, 7.462], [4.777, 6.463, 7.502], [3.223, 0.055, 7.965], [1.567, 8.227, 8.034], [4.804, 2.815, 8.066], [4.72, 8.288, 8.129], [0.007, 11.039, 8.144], [1.604, 2.776, 8.171], [-0.0, 5.526, 8.196], [3.2, 5.51, 8.196], [3.363, 0.12, 9.868], [4.84, 2.928, 9.954], [1.579, 8.082, 9.944], [5.93, 10.716, 10.056], [1.66, 2.575, 10.116], [4.453, 8.665, 10.072], [0.012, 5.444, 10.118], [3.262, 5.449, 10.117], [4.828, 1.219, 10.676], [3.253, 3.648, 10.928], [0.038, 3.653, 10.93], [1.639, 6.172, 10.987], [4.842, 6.086, 11.172], [1.894, 9.963, 11.637], [0.098, 10.721, 11.984], [-0.002, 1.696, 12.269], [3.294, 1.65, 12.305], [0.045, 7.276, 12.425], [3.294, 7.261, 12.438], [1.655, 4.389, 12.572], [4.813, 4.42, 12.818], [1.661, 8.536, 13.329], [4.855, 8.441, 13.374], [6.361, 9.904, 13.871], [3.319, 9.853, 14.0], [1.684, 0.804, 14.797], [4.814, 0.936, 14.712], [0.294, 5.596, 14.599], [3.009, 5.605, 14.62], [1.651, 7.886, 15.555], [4.851, 7.763, 15.558], [0.096, 2.848, 15.347], [3.203, 2.869, 15.347], [3.278, 10.438, 16.796], [4.848, 4.947, 16.698], [0.064, 10.435, 16.782], [1.655, 5.01, 16.88], [3.31, 7.071, 17.796], [4.849, 1.67, 17.307], [0.011, 7.072, 17.791], [1.66, 1.646, 17.369], [3.265, 3.361, 18.832], [4.86, 8.959, 18.973], [0.057, 3.366, 18.828], [1.666, 8.929, 18.933], [3.264, 0.394, 19.817], [4.854, 5.807, 19.847], [0.072, 0.391, 19.794], [1.663, 5.818, 19.907], [3.296, 7.84, 20.962], [4.88, 2.436, 20.927], [0.037, 7.832, 20.967], [1.631, 2.433, 20.928], [3.265, 4.395, 22.108], [4.857, 9.923, 22.158], [0.063, 4.404, 22.161], [1.665, 9.914, 22.072]]}, "structure_relaxed_in_r2scan": {"lattice_angstrom": [[6.377, 0.0, 0.0], [0.0, 11.045, 0.0], [-0.155, 2.913, 37.789]], "species": ["Zr", "Zr", "Zr", "Zr", "Cu", "Cu", "Cu", "Cu", "Zr", "Zr", "Zr", "Zr", "N", "N", "N", "Zr", "N", "Zr", "Zr", "Zr", "N", "N", "N", "N", "Zr", "Zr", "N", "N", "Ga", "Ga", "Ga", "N", "N", "N", "N", "N", "Ga", "Ga", "N", "Ga", "Ga", "Ga", "Ga", "Ga", "Ga", "Ga", "Ga", "Ga", "Ga", "Ga", "N", "N", "N", "N", "N", "N", "N", "N", "Ga", "Ga", "Ga", "Ga", "Ga", "Ga", "Ga", "Ga", "N", "N", "N", "N", "N", "N", "N", "N", "Ga", "Ga", "Ga", "Ga", "Ga", "Ga", "Ga", "Ga", "N", "N", "N", "N", "N", "N", "N", "N", "Ga", "Ga", "Ga", "Ga", "Ga", "Ga", "Ga", "Ga", "N", "N", "N", "N", "N", "N", "N", "N", "Ga", "Ga", "Ga", "Ga", "Ga", "Ga", "Ga", "Ga", "N", "N", "N", "N", "N", "N", "N", "N", "Ga", "Ga", "Ga", "Ga", "Ga", "Ga", "Ga", "Ga", "N", "N", "N", "N", "N", "N", "N", "N", "Ga", "Ga", "Ga", "Ga", "Ga", "Ga", "Ga", "Ga", "N", "N", "N", "N", "N", "Zr", "N", "Zr", "Zr", "Zr", "Zr", "Zr", "Zr", "N", "N", "Zr", "Zr", "Cu", "Cu", "Cu", "Cu", "Zr", "Zr", "Zr", "Zr", "Zr", "Zr", "Zr", "Zr", "Cu", "Cu", "Cu", "Cu", "Zr", "Zr", "Zr", "Zr", "Zr", "Zr", "Zr", "Zr", "Cu", "Cu", "Cu", "Cu", "Zr", "Zr", "Zr", "Zr"], "cartesian_positions_angstrom": [[3.482, 9.228, -14.68], [5.059, 3.714, -14.703], [1.884, 3.722, -14.684], [0.292, 9.241, -14.67], [0.262, 5.459, -13.432], [1.917, 0.324, -13.627], [5.04, 0.236, -13.652], [3.487, 5.465, -13.318], [0.219, 2.339, -12.392], [3.514, 2.371, -12.356], [1.872, 7.732, -12.45], [5.148, 7.722, -12.32], [5.095, 0.895, -11.744], [0.241, 6.265, -11.621], [1.864, 0.923, -11.724], [1.863, 4.991, -10.921], [3.552, 6.45, -11.494], [5.073, 4.88, -10.914], [0.303, 10.405, -11.355], [3.51, 10.485, -11.291], [2.007, 8.967, -10.745], [0.308, 3.461, -10.213], [5.113, 8.963, -10.504], [3.328, 3.277, -10.33], [1.842, 1.84, -9.821], [3.367, 7.745, -9.653], [3.325, 0.248, -9.238], [0.212, 0.151, -9.154], [6.052, 9.262, -8.635], [4.938, 1.039, -8.738], [3.46, 3.616, -8.301], [1.31, 8.553, -7.633], [2.167, 6.035, -9.232], [1.711, 2.612, -7.578], [4.481, 8.797, -7.598], [4.977, 2.546, -7.579], [1.053, 0.625, -7.414], [1.058, 6.691, -7.985], [-0.063, 5.372, -7.324], [0.119, 3.657, -8.189], [4.42, 5.794, -7.997], [3.016, 10.05, -7.737], [-0.008, 5.516, -5.42], [1.491, 8.35, -5.564], [-0.045, 0.04, -5.443], [1.655, 2.813, -5.527], [3.258, 5.604, -5.672], [4.708, 8.353, -5.64], [3.108, 0.007, -5.446], [4.805, 2.729, -5.582], [4.812, 6.529, -4.861], [6.298, 9.24, -4.873], [4.72, 0.927, -4.864], [6.39, 3.649, -4.88], [1.609, 6.483, -4.923], [3.113, 9.192, -4.863], [1.595, 1.0, -4.786], [3.242, 3.727, -4.923], [4.783, 6.443, -2.917], [6.377, 9.204, -2.917], [4.783, 0.92, -2.917], [6.377, 3.682, -2.917], [1.594, 6.443, -2.917], [3.188, 9.204, -2.917], [1.594, 0.92, -2.917], [3.188, 3.682, -2.917], [0.0, 5.522, -2.277], [1.594, 8.284, -2.277], [0.0, 0.0, -2.277], [1.594, 2.761, -2.277], [3.188, 5.522, -2.277], [4.783, 8.284, -2.277], [3.188, 0.0, -2.277], [4.783, 2.761, -2.277], [0.0, 5.522, -0.32], [1.594, 8.284, -0.32], [0.0, 0.0, -0.32], [1.594, 2.761, -0.32], [3.188, 5.522, -0.32], [4.783, 8.284, -0.32], [3.188, 0.0, -0.32], [4.783, 2.761, -0.32], [4.783, 6.443, 0.32], [6.377, 9.204, 0.32], [4.783, 0.92, 0.32], [6.377, 3.682, 0.32], [1.594, 6.443, 0.32], [3.188, 9.204, 0.32], [1.594, 0.92, 0.32], [3.188, 3.682, 0.32], [4.783, 6.443, 2.277], [6.377, 9.204, 2.277], [4.783, 0.92, 2.277], [6.377, 3.682, 2.277], [1.594, 6.443, 2.277], [3.188, 9.204, 2.277], [1.594, 0.92, 2.277], [3.188, 3.682, 2.277], [0.0, 5.522, 2.917], [1.594, 8.284, 2.917], [0.0, 0.0, 2.917], [1.594, 2.761, 2.917], [3.188, 5.522, 2.917], [4.783, 8.284, 2.917], [3.188, 0.0, 2.917], [4.783, 2.761, 2.917], [-0.004, 5.535, 4.871], [1.575, 8.288, 4.87], [0.0, 0.011, 4.856], [1.596, 2.773, 4.868], [3.195, 5.529, 4.871], [4.765, 8.285, 4.864], [3.183, 0.029, 4.868], [4.791, 2.787, 4.87], [4.783, 6.446, 5.552], [6.35, 9.214, 5.486], [4.796, 0.949, 5.476], [6.392, 3.704, 5.528], [1.598, 6.433, 5.516], [3.17, 9.224, 5.462], [1.579, 0.941, 5.513], [3.186, 3.695, 5.529], [4.833, 0.966, 7.416], [3.15, 9.242, 7.396], [0.044, 3.719, 7.477], [3.187, 3.698, 7.48], [1.6, 6.422, 7.464], [1.564, 0.935, 7.48], [6.29, 9.211, 7.434], [4.771, 6.478, 7.529], [3.219, 0.078, 7.959], [1.542, 8.268, 7.949], [4.813, 2.826, 8.061], [4.686, 8.31, 8.105], [-0.015, 11.035, 8.121], [1.61, 2.778, 8.177], [0.007, 5.544, 8.2], [3.193, 5.527, 8.201], [3.344, 0.134, 9.884], [4.888, 2.884, 9.973], [1.491, 8.386, 9.842], [5.971, 10.584, 10.105], [1.73, 2.551, 10.157], [4.318, 8.706, 10.099], [0.077, 5.451, 10.15], [3.269, 5.473, 10.153], [4.91, 1.165, 10.662], [3.304, 3.642, 10.904], [0.094, 3.622, 10.909], [1.677, 6.069, 11.134], [4.886, 6.076, 11.177], [1.988, 9.965, 11.725], [0.14, 10.653, 12.028], [0.019, 1.648, 12.298], [3.385, 1.627, 12.35], [0.107, 7.249, 12.438], [3.319, 7.245, 12.477], [1.682, 4.354, 12.601], [4.857, 4.36, 12.747], [1.67, 8.5, 13.379], [4.891, 8.392, 13.428], [6.362, 9.878, 13.91], [3.314, 9.82, 14.102], [1.65, 0.639, 15.003], [4.906, 0.764, 14.952], [0.287, 5.526, 14.6], [3.076, 5.493, 14.624], [1.698, 7.734, 15.528], [4.895, 7.59, 15.498], [0.143, 2.783, 15.291], [3.242, 2.738, 15.321], [3.331, 10.273, 16.957], [4.877, 4.721, 16.791], [0.118, 10.228, 16.93], [1.695, 4.849, 16.92], [3.422, 7.001, 17.753], [4.973, 1.527, 17.38], [-0.006, 6.999, 17.75], [1.633, 1.509, 17.401], [3.296, 3.114, 18.898], [4.912, 8.782, 19.155], [0.115, 3.154, 18.939], [1.718, 8.71, 19.056], [3.306, 0.194, 19.919], [4.897, 5.577, 19.741], [0.135, 0.204, 19.9], [1.717, 5.596, 19.86], [3.341, 7.467, 20.993], [4.898, 2.178, 21.067], [0.095, 7.447, 21.005], [1.729, 2.19, 21.054], [3.319, 4.235, 22.071], [4.913, 9.712, 22.189], [0.12, 4.243, 22.082], [1.721, 9.677, 22.132]]}}], "notes_on_the_results": {"notes": ["in cell 1 one or more of the contact's atoms have at least four N neighbours, as in their nitride, which the mixed layer's thickness can miss; the barrier is that of this reacted interface", "in cell 1 the two interfaces together hold much more N than the semiconductor's formula gives, as the search could add and remove atoms; a real contact with less N to draw on could have another barrier", "in its cell the two crystals have mixed, so the interface isn't abrupt: the barrier there is that of the mixed layer found, and not of the contact's own crystal and face, and the interface energy includes the heat of that reaction, as far as this thin cell and short search let it go", "the search could add or remove atoms at the chemical potentials given, as if from a reservoir, and the interface energy includes what that gained; had the two crystals been their only source, with pure elements left over, the same cells would give −0.25 J/m², or less if those elements reacted in turn"]}, "run_times": ["structure search with the learned potential PET-MAD (195 atoms): 1,077 s on 16 vCPUs (AMD EPYC).", "r²SCAN relaxation in our DFT code (195 atoms): 1,361 s on 16 vCPUs (Intel Xeon).", "r²SCAN single point in our DFT code (195 atoms): 1,931 s on 16 vCPUs (Intel Xeon)."]}